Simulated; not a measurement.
{"formula": "RaThSb2", "space_group": "R-3m", "property": "refractive index and optical absorption", "method": {"name": "r²SCAN+rVV10 by independent particles, moved to HSE06's gap, without excitons, local fields, phonons or spin–orbit coupling", "program": "dft", "known_error": "In our test on PbTe, whose gap spin–orbit coupling nearly closes, this method falsely made it a solar cell of 28% efficiency."}, "notes": ["Coordinates of k are in the reciprocal axes of the conventional cell.", "The remaining notes are on the crystal's structure and ground state.", "Nearly all the compounds of Ra from which the hull is built are copies of like elements' compounds, so a missing competing phase is likelier than usual.", "With spin–orbit coupling a gap in r²SCAN+rVV10 is usually too narrow, so it needn't be nearer the real one than the gap without."], "caution": "Some of these results are doubtful; see the notes after them.", "values": {"refractive_index_at_long_wavelengths": 3.7, "electronic_permittivity": 13.7, "refractive_index_at_589_nm": 3.35, "refractive_index_at_589_nm_by_polarisation": {"across c": 3.46, "along c": 3.14}, "birefringence_at_long_wavelengths": 0.203, "birefringence_at_589_nm": 0.315, "abbe_number": null, "onset_of_direct_absorption_at_1_per_μm_eV": 0.86, "onset_above_band_gap_eV": 0.49, "onset_of_direct_absorption_at_10_per_μm_eV": 1.05, "direct_absorption_at_589_nm_per_μm": 35, "efficiency_of_an_ideal_solar_cell_0.5_μm_thick_by_direct_absorption_percent": 6.1}, "structure": {"cell": {"a": 4.709, "c": 24.386}, "sites": [["Ra", "3a", 0, 0, 0], ["Th", "3b", 0, 0, 0.5], ["Sb", "6c", 0, 0, 0.2368]], "relaxed_in": "r²SCAN+rVV10", "starting_structure": "a guess, made by putting other elements into another crystal's structure, with its cell estimated from like compounds, by learned potentials and a fit to DFT's volumes"}, "ground_state": {"method": "r²SCAN+rVV10", "program": "dft", "energy_above_hull_meV_per_atom": 0, "magnetic_order": "none"}, "notes_on_the_results": {"notes": ["Spin–orbit coupling takes much of HSE06's least direct gap, so this spectrum, which lacks it, may be far from the real one.", "Every transition is moved up by 0.16 eV, which makes the least direct gap 0.86 eV, as in HSE06. The band gap in HSE06 is 0.37 eV, and without phonons nothing is absorbed between the two.", "The transition across r²SCAN+rVV10's least direct gap, at the zone-boundary point k = (0, 0.5, 1), is allowed: its Kane energy 2|p|²/m is 2.35 eV, as a mean over polarisations (2.2 across c and 2.6 along c). That is summed over the 2 transitions within about 0.03 eV of the lowest.", "Up to 8 eV, the mean ε₂, smoothed by 0.1 eV, has peaks of 11 at 2.0 eV, 10 at 2.9 eV, 10 at 3.8 eV and 12 at 5.0 eV.", "Light of 589 nm lies above the direct gap, so the index there is the real part of a complex one, which we haven't tested and which can change fast with the wavelength. The mean index doesn't rise from 656 nm to 486, where it is 3.70 and 3.05, so it has no Abbe number.", "Sunlight (AM1.5G) offers 67.3 mA/cm² above the band gap of 0.37 eV, of which a film 500 nm thick on a mirror, with no reflection at its front, absorbs 52.1 by direct transitions. With only the radiative loss of a perfect absorber with that gap, a film's efficiency would be 6.1%.", "Spin–orbit coupling, which is left out, narrows the least direct gap by 0.35 eV, and may move the onsets by as much. A solar cell's efficiency could be far from this one.", "The onsets share the error of HSE06's gap. In our tests on 27 semiconductors to which it gave under 1 eV, HSE06 missed the measured gap by 0.2 eV on average.", "The remaining notes are on the crystal's structure and ground state.", "In r²SCAN+rVV10, a gap as narrow as this crystal's is often half the real one, or less."]}, "run_times": {"this_property": ["HSE06 single point with band energies (4 atoms, 108 k-points, bands at 2 k-points): 24 s on 16 vCPUs (AMD EPYC).", "r²SCAN+rVV10 single point with independent-particle optics, 2 runs (4 atoms, 242 k-points): 22 s (1 k-point for the optics, 25 empty bands) and 13 min (44 empty bands, k·p interpolation between the k-points) on 4 vCPUs (AMD EPYC).", "Together these used 60 vCPU-minutes."]}}